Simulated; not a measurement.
{"film": "amorphous In–Ga–Zn oxide (In:Ga:Zn = 2:3:1)", "defect": "one H in an oxygen vacancy", "method": "Plane-wave PAW DFT in VASP 6.6.1, with the potentials In_d, Ga_d_GW, Zn, O and H, at 450 eV, in a periodic amorphous cell of about 72 metal atoms, made self-consistent at the one k-point (¼, ¼, ¼). Each run begins with a rough one in PBEsol, which in a charged cell gives a BRMIX warning, as it starts from neutral atoms. Every run is a single point at a structure that r²SCAN relaxed in our DFT code, in a cell that a learned potential had quenched. A defect's structure is a minimum from a search about one site. It needn't be the lowest there, nor its charge the stable one. The cell has one defect for about 100 O, and a uniform background cancels any charge. Its O are matched to the perfect film's by the least movement, which also names any vacant site, and a distance from the defect is from the nearest of that site and its H. r²SCAN and LAK are meta-GGAs, and HSE06 is a screened hybrid. A quadrupole coupling, as NMR sees it, is C_Q = eQV_zz/h, where V_zz is the largest principal value in size of the electric field gradient at the nucleus, with the atoms at rest and no spin. η is that tensor's asymmetry, from 0 to 1, and near 1 the sign of C_Q means little. Q is 2.85783 for ²H, −25.58 for ¹⁷O, 772 for ¹¹⁵In, 107 for ⁷¹Ga and 122 for ⁶⁷Zn, in mb (Pyykkö, Mol. Phys. 116, 1328, 2018), the last good to 8%. The cores are frozen, so their polarisation is left out. The atoms described are any H, any hydroxyl's O, the nearest metal to any H on metal and, where electrons are trapped, the nearby metal or pair of metals whose spheres gain most s electrons in r²SCAN. Beside an H, those must also match the metals that hold the electrons in our DFT code. If that leaves no O or no metal, the most changed one is added, which is that within 4 Å whose 1s level the defect moves most, up or down. In, Ga and Zn count as bonded to O within 2.65, 2.35 and 2.5 Å, and to H within 2.45, 2.2 and 2.25, and H to O within 1.3.", "film's_making": "The film is modelled by 8 cubic, periodic and stoichiometric cells of 174 atoms, with no surface and no hydrogen of their own. A learned potential cooled each from a melt, at 10 K/ps from 1,900 to 700 K, at no pressure. r²SCAN relaxed the cells to zero pressure, though a cube keeps a shear stress of about 1 GPa, and aged them: it put a vacancy (neutral, and +2) or a proton at each O, or a hydride beside each metal atom, relaxed, undid that and relaxed again, and kept any form that was over 0.04 eV lower with no O–O or metal–metal bond. A wider search can still find lower ones. A sputtered or ALD film isn't made so, and its structure may differ.", "known_errors": "Against PySCF's r²SCAN with all electrons in 11 small molecules, the gradients at In, Ga and Zn were on average 10 to 12% too small with the usual potentials, and 2 to 4% with semicore ones, which free the next s and p shells. With either they were about 4% too small at O, and 3% too large at H. In four cells of amorphous InGaZnO₄, semicore potentials raised In's by 10%, Ga's by 9% and Zn's by 4%. No value here is corrected for that. In five defects' cells with the usual potentials, a cutoff of 600 eV or four k-points moved an element's in r²SCAN by under 1% on average. No larger cell was tried, and no second code has repeated a film.", "lab_check": "Against seven measured couplings of Zn, Ga and O in crystalline oxides and hydroxides, r²SCAN's median miss was 20%, which misses our bar of 15%, LAK's 20% and HSE06's 18%. r²SCAN's were 20 to 26% too small at three Ga, 43% at the one Zn, and up to 17% too large at three O. With semicore potentials, which we tried afterwards, its median miss was 18%. We found none at In or H, or in a film.", "series": "Quadrupole couplings: single H atoms in oxygen vacancies in amorphous In–Ga–Zn oxide (In:Ga:Zn = 2:3:1)", "cell": {"name": "cell 2, site 93, from a later search", "atoms_with_no_defect": "In24 Ga36 Zn12 O102", "side_Å": 12.98, "film's_density_g/cm³": 5.81}, "charge": "−1", "hydrogen_is": "H on metal", "metals_about_the_vacant_site_in_the_perfect_film": "InGa2", "atoms_within_4_Å_of_the_defect_or_described_below,_by_their_numbers_in_this_cell,_xyz_in_Å": "the vacant site: 1.15 1.37 -0.90; H 173: 0.00 0.00 0.00; In 9: 0.73 2.73 -1.19; Ga 47: 0.88 0.92 1.04; Zn 66: -0.30 -1.62 -0.50; O 110: -1.43 0.08 -2.09; O 90: 0.84 1.66 -3.41; Ga 49: 0.22 0.00 -2.88; O 86: -0.60 2.27 1.07; O 158: 2.39 -0.30 1.00; O 130: 1.00 -1.40 -2.03; O 141: 0.16 0.25 2.68; O 120: -2.34 -0.69 1.21; O 76: 0.48 -2.51 1.09; O 93: 2.20 2.15 1.79; Ga 36: 0.36 -1.58 2.61; O 118: -1.31 3.19 -1.76; In 18: -1.77 1.21 2.47; O 98: 4.44 1.41 -0.48; O 164: 0.95 4.61 0.14; Ga 40: -2.32 1.66 -1.89; O 89: -1.80 -2.78 -0.91; Ga 26: 3.82 0.87 1.20; In 17: 2.64 2.71 -3.76; O 138: 2.94 4.13 -2.20; Zn 61: 4.23 3.15 -1.06; Zn 60: 2.33 4.03 1.40; O 171: 3.89 -1.14 -1.37; Ga 27: -3.79 -0.11 0.23; O 94: -3.54 1.56 -0.49; Ga 53: 3.48 -1.74 0.40", "about_this_form": ["In r²SCAN this form's highest filled level lies over the conduction edge or within 0.3 eV of it, so in a larger cell the band may take its electrons.", "Its H is bonded as at charge +1, and metals nearby trap the two further electrons. Except in Ga-rich films with no In, such forms nearly always lie over their site's form at +1 in HSE06, even with the Fermi level at the conduction edge."], "nuclei": [{"nucleus": "²H of atom 173", "is": "an H on metal", "neighbours_(and_how_many_O_each_metal_has)": "Ga at 1.65 Å (4 O), Zn at 1.72 Å (3 O); nearest O at 2.53 and 2.58 Å", "C_Q_MHz": {"r²SCAN": 0.084, "LAK": 0.086, "HSE06": 0.087}, "η": {"r²SCAN": 0.15, "LAK": 0.15, "HSE06": 0.14}}, {"nucleus": "¹⁷O of atom 138", "is": "the most changed O within 4 Å", "neighbours_(and_how_many_O_each_metal_has)": "Ga at 1.93 Å (5 O), Zn at 1.98 Å (4 O), In at 2.14 Å (6 O)", "from_the_defect_Å": 3.54, "in_the_perfect_film": "Zn at 2.00 Å (4 O), Ga at 2.05 Å (5 O), In at 2.15 Å (6 O), In at 2.32 Å (6 O)", "moved_from_there_Å": 0.2, "in_the_perfect_film_in_r²SCAN": {"C_Q_MHz": -2.93, "η": 0.24}, "C_Q_MHz": {"r²SCAN": -3.33, "LAK": -3.15, "HSE06": -3.53}, "η": {"r²SCAN": 0.38, "LAK": 0.4, "HSE06": 0.35}}, {"nucleus": "⁷¹Ga of atom 47", "is": "the nearest metal to an H on metal", "neighbours": "O at 1.91, 1.94, 1.95 and 2.01 Å; H at 1.65 Å; nearest metal In at 2.87 Å", "from_the_defect_Å": 1.65, "in_the_perfect_film": "O at 1.85, 1.90, 1.92, 1.96 and 2.02 Å; nearest metal Ga at 2.90 Å", "moved_from_there_Å": 0.23, "in_the_perfect_film_in_r²SCAN": {"C_Q_MHz": -17.5, "η": 0.9}, "C_Q_MHz": {"r²SCAN": -12.6, "LAK": -12.7, "HSE06": -12.9}, "η": {"r²SCAN": 0.83, "LAK": 0.79, "HSE06": 0.87}}, {"nucleus": "¹¹⁵In of atom 9", "is": "a metal with a share of the trapped electrons", "neighbours": "O at 2.17, 2.31 and 2.47 Å; nearest metal Ga at 2.87 Å", "from_the_defect_Å": 1.45, "in_the_perfect_film": "O at 2.09, 2.10, 2.17, 2.22, 2.32 and 2.36 Å; nearest metal In at 3.09 Å", "moved_from_there_Å": 0.7, "s_electrons_gained_in_r²SCAN": 0.35, "in_the_perfect_film_in_r²SCAN": {"C_Q_MHz": 127, "η": 0.8}, "C_Q_MHz": {"r²SCAN": 281, "LAK": -287, "HSE06": 292}, "η": {"r²SCAN": 0.97, "LAK": 0.95, "HSE06": 0.99}}], "other_atoms_within_4_Å": {"columns": "the atom (and its neighbours), its distance from the defect in Å, C_Q in MHz in the perfect film in r²SCAN, the same here in r²SCAN, LAK and HSE06, and η here in r²SCAN", "rows": ["Zn 66 (3 O and 1 H, was 4 O) 1.72 29.0 19.2 19.5 19.4 0.72", "O 110 (Ga2, was Ga2Zn) 2.53 4.96 4.38 4.11 4.55 0.93", "O 90 (In3Ga) 2.54 -2.31 -3.68 -3.46 -3.94 0.84", "Ga 49 (4 O, was 5 O) 2.58 -15.9 16.1 16.4 17.0 0.55", "O 86 (In2Ga) 2.58 4.98 5.07 4.67 5.33 0.19", "O 158 (Ga3) 2.61 5.16 4.74 4.42 4.99 0.50", "O 130 (Ga2Zn) 2.66 5.97 5.58 5.21 5.79 0.44", "O 141 (InGa2) 2.70 3.29 3.13 2.95 3.27 0.94", "O 120 (InGa2) 2.72 4.11 4.72 4.57 4.84 0.68", "O 76 (InGaZn) 2.78 6.09 5.77 5.43 5.93 0.44", "O 93 (Ga2Zn2) 3.00 -2.34 -2.73 -2.65 -2.77 0.51", "Ga 36 (4 O) 3.07 23.3 -20.5 -20.7 -21.6 0.89", "O 118 (In2Ga) 3.18 4.89 5.35 4.90 5.60 0.37", "In 18 (6 O) 3.27 -249 -203 -200 -215 0.18", "O 98 (Ga2Zn) 3.32 5.57 5.41 5.02 5.62 0.44", "O 164 (In3Zn) 3.41 1.44 2.24 2.12 2.48 0.34", "Ga 40 (4 O) 3.43 10.7 9.5 9.6 10.1 0.86", "O 89 (InGaZn) 3.43 5.15 5.37 4.95 5.62 0.25", "Ga 26 (5 O) 3.44 -20.0 -21.1 -21.3 -21.8 0.40", "In 17 (6 O) 3.50 121 -102 -101 -107 0.67", "Zn 61 (4 O) 3.56 -23.8 -24.0 -24.2 -25.1 0.44", "Zn 60 (4 O) 3.71 15.4 19.1 19.7 19.5 0.37", "O 171 (Ga3) 3.74 4.77 4.82 4.49 5.03 0.37", "Ga 27 (4 O) 3.80 28.2 28.1 28.3 29.1 0.50", "O 94 (Ga2Zn) 3.90 5.16 5.30 5.06 5.42 0.61", "Ga 53 (5 O) 3.91 16.0 17.3 17.3 17.7 0.27"]}, "run_times": ["r²SCAN ground state, with core levels and field gradients, in VASP, 2 runs (174 atoms): 697 to 869 s each on 16 vCPUs (AMD EPYC).", "LAK ground state, with core levels and field gradients, in VASP (174 atoms): 823 s on 16 vCPUs (AMD EPYC).", "HSE06 ground state, with core levels and field gradients, in VASP (174 atoms): 3,532 s on 16 vCPUs (AMD EPYC)."]}